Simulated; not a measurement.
{"formula": "CeB4", "space_group": "P4/mbm", "property": "relaxed structure and ground state", "method": {"name": "revPBE+D3", "program": "dft", "in_general": "The crystal is relaxed with density functional theory in a plane-wave PAW code, using revPBE+D3, with spin. That is revPBE, a GGA functional, with the D3(BJ) correction for dispersion forces. DFT starts from a learned potential's guess (PET-MAD or PET-OMat) where that lies near the starting structure, and from the starting structure too where the guess goes far. A few collinear magnetic orders are tried wherever a moment survives, and the relaxation keeps the starting symmetry unless such an order lowers it. All this is at 0 K, for perfectly ordered crystals, without zero-point energy, spin–orbit coupling or a Hubbard U."}, "notes": ["Ce's 4f electrons are in the valence. Functionals often place such levels poorly, and we haven't tested revPBE+D3 on them."], "structure": {"cell": {"a": 7.094, "c": 4.032}, "sites": [["Ce", "4g", 0.1861, 0.6861, 0], ["B", "4e", 0, 0, 0.2018], ["B", "4h", 0.4123, 0.9123, 0.5], ["B", "8j", 0.0391, 0.1768, 0.5]], "relaxed_in": "revPBE+D3", "starting_structure": "a measured one from the Crystallography Open Database", "before_relaxation": {"space_group": "P4/mbm", "cell": {"a": 7.203, "c": 4.101}, "sites": [["Ce", "4g", 0.1855, 0.6855, 0], ["B", "4e", 0, 0, 0.202], ["B", "4h", 0.412, 0.912, 0.5], ["B", "8j", 0.0388, 0.1745, 0.5]]}}, "values": {"volume_Å3_per_atom": 10.14, "density_g_per_cm3": 6.0, "formation_energy_eV_per_atom": -0.657, "band_gap_eV": 0.0, "magnetic_order": "none"}, "measured": ["Measured at an unlisted temperature: a = 7.203 Å and c = 4.101 Å (Zeitschrift für Naturforschung B 62, 896, 2007; COD 7209492). The relaxed volume is 4.6% smaller. In the measured cell, the relaxed fractional coordinates put every atom within 0.02 Å of its measured place."], "notes_on_the_results": {"notes": ["Relaxed CeB₄: space group P4/mbm, 20 atoms in the primitive cell, 10.14 Å³ per atom, 6.00 g/cm³", "Neighbours: Ce has 18 B at 2.71 to 3.04 Å and 5 Ce (4 at 3.66 and 1 at 3.73 Å). B1 has 5 B (1 at 1.63 and 4 at 1.76 Å) and 4 Ce at 2.71 Å. B2 has 3 B (2 at 1.71 and 1 at 1.76 Å) and 6 Ce (4 at 2.89 and 2 at 3.04 Å). B3 has 5 B (1 at 1.71, 2 at 1.76 and 2 at 1.82 Å) and 4 Ce (2 at 2.75 and 2 at 2.81 Å).", "Formation energy: −0.657 eV per atom, from fcc Ce (space group Fm-3m) and α-rhombohedral B (space group R-3m).", "Magnetism: no moments. No lower state came from starting with parallel or opposed spins. The first, coarse run had moments, which died in the relaxation.", "Band gap (revPBE+D3): none, so it is a metal. The density of states at the Fermi level, averaged over about 0.1 eV, is 0.61 per eV per atom."]}, "run_times": {"this_calculation": ["revPBE+D3 single point, 8 runs (20 atoms): from 4 s (160 k-points, light settings) to 69 s (160 k-points, spin-polarised, light settings) on 4 vCPUs (AMD EPYC), summing to 2.9 min.", "revPBE+D3 single point, 3 runs (40 atoms, 96 k-points, spin-polarised, light settings): 19 to 29 s each on 16 vCPUs, summing to 72 s.", "revPBE+D3 relaxation, 2 runs (20 atoms, 180 k-points, spin-polarised, 7 steps): 31 to 33 s each on 16 vCPUs (AMD EPYC).", "revPBE+D3 single point with band energies (20 atoms, 216 k-points, bands at 115 k-points): 7 s on 16 vCPUs (AMD EPYC).", "s-dftd3, D3 dispersion energies at several volumes (20 atoms): 1 s on 4 vCPUs (AMD EPYC).", "Together these used 50 vCPU-minutes."]}}